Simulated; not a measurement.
{"formula": "Ag2Mg3Br8", "space_group": "C2/m", "property": "effective masses", "method": {"name": "r²SCAN+rVV10 without spin–orbit coupling or phonons, as the bare bands' conductivity masses, averaged over each edge's carriers at 300 K", "program": "The DFT code and BoltzTraP2 26.3.1", "known_error": "In our tests against HSE06 with spin–orbit coupling, r²SCAN's mean masses were 8% off for the electrons of 12 semiconductors and 13% off for the holes of nine, which were mostly too light."}, "notes": ["A carrier's mass is the harmonic mean over directions.", "The distance to the next band is the least at one k-point, among the states within 0.1 eV of the edge.", "Coordinates of k are in the reciprocal axes of the conventional cell.", "The remaining notes are on the crystal's structure and ground state.", "r²SCAN+rVV10 puts Cu's and Ag's filled d levels too high, so such a compound's gap is typically 1 to 2 eV too narrow, and can close."], "caution": "Some of these results are doubtful; see the notes after them.", "values": {"electron_mass_mₑ": 0.34, "electron_masses_by_direction_mₑ": {"along b": 0.27, "at 9° from c": 0.34, "at 9° from the normal to the bc plane": 0.45}, "electron_density_of_states_mass_mₑ": 0.33, "effective_density_of_conduction_states_at_300_K_per_cm3": 4.9e+18, "conduction_bottom_at": "Γ", "distance_to_the_next_conduction_band_eV": 1.18, "hole_mass_mₑ": 2.2, "hole_masses_by_direction_mₑ": {"along b": 0.97, "at 2° from c": 3.9, "at 2° from the normal to the bc plane": 12}, "hole_density_of_states_mass_mₑ": 4.5, "effective_density_of_valence_states_at_300_K_per_cm3": 2.4e+20, "valence_top_at": "near k = (0.75, 0, 0.08)", "distance_to_the_next_valence_band_eV": 0.0}, "structure": {"cell": {"a": 13.335, "b": 8.026, "c": 6.921, "beta": 111.43}, "sites": [["Ag", "4i", 0.3795, 0, 0.9239], ["Mg", "2a", 0, 0, 0], ["Mg", "4h", 0, 0.2499, 0.5], ["Br", "4i", 0.1221, 0, 0.7544], ["Br", "4i", 0.3729, 0, 0.2942], ["Br", "8j", 0.1186, 0.2222, 0.2682]], "relaxed_in": "r²SCAN+rVV10", "starting_structure": "a calculated one from the Alexandria database"}, "ground_state": {"method": "r²SCAN+rVV10", "program": "dft", "energy_above_hull_meV_per_atom": 35, "magnetic_order": "none"}, "notes_on_the_results": {"notes": ["With spin–orbit coupling the valence top is at Γ, so the holes' masses may differ from these.", "The remaining notes are on the crystal's structure and ground state.", "The crystal's strongest bonds, judged by their lengths, formed layers before its relaxation, and now form a three-dimensional network."]}, "run_times": {"this_property": ["r²SCAN+rVV10 single point with band energies, 6 runs (13 atoms, 30 k-points): from 9 s (bands at 48 k-points) to 39 s (bands at 320 k-points) on 16 vCPUs (Intel Xeon), summing to 1.9 min.", "r²SCAN+rVV10 single point with band energies (13 atoms, 30 k-points, bands at 1 k-point): 8 s on 4 vCPUs (Intel Xeon).", "BoltzTraP2, band interpolation and Boltzmann transport (13 atoms, 6 bands, 659 irreducible k-points): 23 s on 4 vCPUs (AMD EPYC).", "Together these used 32 vCPU-minutes."]}}